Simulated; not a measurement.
{"material": "bilayer InSiTe₃", "family": "van der Waals bilayers", "design": {"layer": "InSiTe3"}, "joint": "bilayer InSiTe₃", "method": "Two layers in vacuum, at 0 K, with their atoms and lattice relaxed in r²SCAN+rVV10 (PAW, 500 eV, and 700 eV for the lattice). They are also pressed up to 1.2 Å closer and relaxed again, and the lower minimum is kept. Stiffnesses are those between the layers' centres of mass, with each plane of atoms free to move as a whole, and that for shear is the mean of two directions. The parted layers keep the joint's lattice. Where a crystal has two unlike gaps that alternate, only one is calculated. Band gaps are found on a k-mesh, where any spin–orbit shift is r²SCAN's, and any shift to HSE06 is interpolated from a mesh that may be coarser. Energies and forces have no spin–orbit coupling or dipole correction. No other stacking, magnetic order or charge-density wave is sought.", "check_against_measurements": {"summary": "Against the shear modes of few-layer graphene, hBN and 18 stacks of chalcogenides, measured by Raman scattering or pump and probe, the mean shear stiffness was 38% off in a change between two of them, and it met the check's bar only without Bi₂Te₃ (Zhao et al., 2014), which had been set aside beforehand. It was too low in every case, and by 26 to 62% in the tellurides, among them MnBi₂Te₄ (Bartram et al., 2022), the only magnet or ternary, and one crystal's softer direction was threefold off (Froehlicher et al., 2017). Against breathing modes the normal stiffness was too low in 17 of 20 crystals, and most of its error is from Bi₂Te₃ and MnBi₂Te₄, whose measurements others contradict. The gap was 0.15 Å wider on average than 26 bulk crystals' (Crystallography Open Database), or 0.08 Å without the four whose outermost atoms are pnictogens. The work of separation missed its bar, and at 0.19 J/m² off in a change did no better than predicting none.", "properties": {"shear stiffness": {"bar": "met", "least_change_taken_as_resolved": "40%"}, "normal stiffness": {"bar": "missed, with an error in a change of 76% on all 20 crystals, against a bar of 28%, and 104% for predicting no change", "least_change_taken_as_resolved": "80%"}, "gap between the layers": {"bar": "missed, with an error in a change of 0.33 Å, against a bar of 0.15, and 0.64 for predicting no change", "least_change_taken_as_resolved": "0.35 Å"}}, "failed": {"work of separation": "an error in a change of 0.19 J/m², against a bar of 0.10 and 0.19 for predicting no change"}}, "start": "The layers began as they lie in a library's structure of the crystal, which a learned potential had relaxed. Their gap began at 3.76 Å. Once relaxed, they were pressed 1.2 Å closer and relaxed again, which led to the same energy, within 0.002 J/m².", "spins": "The calculation has no spin polarisation.", "k_mesh": [9, 9], "values": {"normal_stiffness_GPa_per_nm": 39.6, "breathing_mode_per_cm": 23.5, "breathing_mode_share_of_rigid_motion": 1.0, "shear_stiffness_GPa_per_nm": 12.7, "shear_modes_per_cm": [13.3, 13.3], "gap_between_outermost_nuclei_angstrom": 3.434, "nearest_atoms": "Te–Te", "nearest_distance_angstrom": 4.12, "work_of_separation_J_per_m2": 0.263, "rigid_pull_angstrom_and_J_per_m2": [[-0.3605, 0.0358], [-0.1805, 0.0077], [-0.0005, 0.0], [0.1795, 0.0057], [0.3595, 0.0196], [0.5395, 0.0381], [0.7195, 0.0585], [0.8995, 0.0792], [1.0795, 0.099]], "one_layer_as_it_lies_in_the_joint": {"method": "HSE06 plus r²SCAN's spin–orbit shift", "band_gap_eV": 1.36}, "bilayer": {"method": "HSE06 plus r²SCAN's spin–orbit shift", "band_gap_eV": 1.18}}, "structure_before_relaxing": {"lattice_angstrom": [[7.1941, 0.0, 0.0], [-3.597, 6.2302, 0.0], [0.0, 0.0, 25.92]], "symbols": ["In", "Te", "Te", "Te", "Te", "Te", "Te", "In", "Si", "Si", "In", "Te", "Te", "Te", "Te", "Te", "Te", "In", "Si", "Si"], "positions_angstrom": [[3.597, 2.077, 9.184], [1.213, 2.101, 7.29], [4.768, 0.0, 7.29], [2.384, 4.129, 11.079], [-1.213, 2.101, 11.079], [-2.384, 4.129, 7.29], [2.426, 0.0, 11.079], [0.0, 4.153, 9.184], [0.0, 0.0, 8.019], [0.0, 0.0, 10.35], [3.597, 2.077, 16.736], [1.213, 2.101, 14.841], [4.768, 0.0, 14.841], [2.384, 4.129, 18.63], [-1.213, 2.101, 18.63], [-2.384, 4.129, 14.841], [2.426, 0.0, 18.63], [0.0, 4.153, 16.736], [0.0, 0.0, 15.57], [0.0, 0.0, 17.901]], "layer": [0, 0, 0, 0, 0, 0, 0, 0, 0, 0, 1, 1, 1, 1, 1, 1, 1, 1, 1, 1]}, "structure": {"lattice_angstrom": [[7.0722, 0.0, 0.0], [-3.5361, 6.1247, 0.0], [0.0, 0.0, 25.92]], "symbols": ["In", "Te", "Te", "Te", "Te", "Te", "Te", "In", "Si", "Si", "In", "Te", "Te", "Te", "Te", "Te", "Te", "In", "Si", "Si"], "positions_angstrom": [[3.536, 2.042, 9.345], [1.198, 2.075, 7.458], [4.677, 0.0, 7.458], [2.336, 4.046, 11.243], [-1.2, 2.079, 11.243], [-2.338, 4.05, 7.458], [2.4, 0.0, 11.243], [0.0, 4.083, 9.345], [0.0, 0.0, 8.2], [0.0, 0.0, 10.511], [3.536, 2.042, 16.575], [1.2, 2.079, 14.677], [4.672, 0.0, 14.677], [2.338, 4.05, 18.463], [-1.198, 2.075, 18.463], [-2.336, 4.046, 14.677], [2.396, 0.0, 18.463], [0.0, 4.083, 16.575], [0.0, 0.0, 15.41], [0.0, 0.0, 17.72]], "layer": [0, 0, 0, 0, 0, 0, 0, 0, 0, 0, 1, 1, 1, 1, 1, 1, 1, 1, 1, 1]}, "run_times": ["r²SCAN+rVV10 relaxation of the lattice in the DFT code, 2 runs (20 atoms): 142 to 448 s each on 16 vCPUs (AMD EPYC, Intel Xeon).", "r²SCAN+rVV10 relaxation, 3 runs (10 to 20 atoms): 11 to 54 s each on 16 vCPUs (AMD EPYC).", "r²SCAN+rVV10 single points, 9 runs (20 atoms): 124 to 581 s each on 16 vCPUs (AMD EPYC).", "r²SCAN+rVV10 band edges, 4 runs (10 to 20 atoms): 7 to 14 s each on 16 vCPUs (AMD EPYC).", "r²SCAN spin–orbit band edges (10 atoms): 60 s on 16 vCPUs (AMD EPYC).", "HSE06 band edges, 2 runs (10 to 20 atoms): 48 to 133 s each on 16 vCPUs (AMD EPYC).", "r²SCAN spin–orbit band edges (20 atoms): 46 s on 60 vCPUs (AMD EPYC)."]}